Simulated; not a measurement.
{"formula": "Ba3In2P4", "space_group": "C2/c", "property": "point defect", "of": {"defect": "interstitial P"}, "method": {"name": "r²SCAN+rVV10 supercell at one k-point, searched from several starting structures in PBEsol, corrected for its size, and set against HSE06's band edges", "program": "VASP 6.6.1, with our DFT code for the band edges and the permittivity, and pydefect 0.10.1 for the correction"}, "notes": ["Charges from +5 to −3 were calculated, in a supercell of 54 atoms whose images lie 10.9 Å apart. There, at one mean-value k-point, away from Γ, VASP relaxed 30 defect structures with PBEsol, and then, with r²SCAN+rVV10, the best at each charge that the defect held. A relaxation stops, often at its first step in the second functional, once it is predicted to gain under 4 meV more in the first or 8 meV in the second, and that gain is counted. One that runs out of steps may have up to 50 meV left. The size correction (after Kumagai and Oba) uses a static permittivity of 16 to 21 by axis.", "The remaining notes are on the crystal's structure and ground state.", "The gap in r²SCAN+rVV10 is typically 20 to 30% too narrow, by our tests."], "caution": "Some of these results are doubtful; see the notes after them.", "values": {"host_band_gap_eV": 1.82, "stable_charges": [1, 0, -1], "transition_levels": [{"charges": "+1/0", "above_valence_band_eV": 0.6, "below_conduction_band_eV": 1.22}, {"charges": "0/-1", "above_valence_band_eV": 0.72, "below_conduction_band_eV": 1.1}], "formation_energy_with_fermi_level_at_valence_band_top_eV": {"+5": 1.4, "+4": 1.06, "+3": 0.72, "+2": 0.46, "+1": 0.42, "0": 1.02, "-1": 1.74}, "formation_energy_with_fermi_level_in_mid_gap_eV": 0.83, "growth_for_these_energies": {"favours_the_defect": "most", "chemical_potentials_from_elements_at_0_K_eV": {"P": -0.35}, "in_equilibrium_with": ["solid BaIn₂P₂ from the Materials Project", "solid BaP₂ from the Materials Project"]}, "opposite_growth": {"chemical_potentials_from_elements_at_0_K_eV": {"P": -0.83}, "in_equilibrium_with": ["solid Ba₃InP₃ (structure by analogy)", "solid BaInP from Alexandria"], "adds_to_formation_energy_eV": 0.47}, "unpaired_electrons": {"+1": 0, "0": 1, "-1": 0}, "capture_of_a_carrier": {"charge_before": 0, "captures": "electron", "zero_phonon_line_eV": 1.1, "relaxation_energy_eV": 0.43, "mean_phonon_energy_meV": 24, "huang_rhys_factor": 18.0, "classical_barrier_to_nonradiative_capture_eV": 0.26, "emission_peak_if_radiative_eV": 0.67, "emission_width_at_300_K_eV": 0.36}}, "structure": {"cell": {"a": 14.012, "b": 10.871, "c": 7.07, "beta": 90.14}, "sites": [["Ba", "4e", 0, 0.0989, 0.25], ["Ba", "8f", 0.1225, 0.3705, 0.5438], ["In", "8f", 0.2037, 0.1224, 0.9158], ["P", "8f", 0.1162, 0.3253, 0.027], ["P", "8f", 0.1581, 0.0854, 0.568]], "relaxed_in": "r²SCAN+rVV10", "starting_structure": "a calculated one from the Materials Project"}, "ground_state": {"method": "r²SCAN+rVV10", "program": "our DFT code", "energy_above_hull_meV_per_atom": 0, "magnetic_order": "none"}, "notes_on_the_results": {"notes": ["Aligned by the mean electrostatic potential, HSE06's valence-band top lies 0.22 eV below r²SCAN+rVV10's, and its conduction-band bottom 0.18 eV above r²SCAN+rVV10's, whose gap is 1.42 eV with the supercell's settings. Unless it is said below, a deep level stays put while those edges move, so its depth changes by that edge's shift.", "At a charge of −1, it has 1 P at 2.21 Å. At a charge of 0, with one unpaired electron and 60% of the atoms' spin on two P, it has 1 P at 2.23 Å. At a charge of +1, it has 2 P at 2.26 to 2.33 Å.", "At a charge of +3 it or the atoms near it can rearrange, but the best such structure that was found misses being stable by 0.30 eV where it comes nearest: it has 3 P at 2.25 to 2.33 Å, and one P atom has moved 0.9 Å towards it.", "From its element at 0 K, whatever else that would form, it costs 0.35 eV less.", "At a charge of 0 the defect can capture an electron from the conduction-band bottom, which frees 1.10 eV. The atoms then move, by 3.7 amu^½ Å in mass-weighted distance, and give 0.43 eV to phonons, so the emission peaks at 0.67 eV. Of that relaxation, 0.09 eV is the correction for the cell's size, mostly for the ions' polarisation beyond it. The motion and its forces are only those within the cell. By the forces that set off that motion, the phonons' mean energy is 24 meV, and so the Huang–Rhys factor is 18. That makes the band 0.24 eV wide at half its height in the cold, and 0.36 eV at 300 K. The two states' parabolas cross 0.26 eV up, which is the classical barrier to capture without light. Any error in HSE06's gap passes into these energies. Stiff modes rule the phonons' mean energy, so the Huang–Rhys factor is a lower bound. In our tests in GaN, this method's emission peaks were 0.15 to 0.9 eV too low.", "With the Fermi level at the valence-band top, the formation energy is 6.48 eV at a charge of −3. By these runs that charge is never stable, and in a larger cell the defect may not keep it.", "With the Fermi level less than 0.08 eV below the conduction-band bottom its energy is below zero, so it would form until it had pushed the Fermi level back.", "The size correction reaches 2.3 eV, so the energy at a charge of +5 and +4 is less sure. The charge 0 is stable by only 0.06 eV, which is within this method's error, so it may not be stable at all. Each charge's spin was chosen at a k-point that splits degenerate levels, and in PBEsol unless another came close there, so a higher one may be the true one. Only its likeliest places were calculated, so a lower one may have been missed. Only the nearest neighbours are listed, so longer bonds may be left out.", "The remaining notes are on the crystal's structure and ground state.", "Learned potentials relaxed some other structures of this formula and put them higher, and DFT didn't calculate them, so one may still be lower."], "on_the_method": {"known_error": "This sort of defect wasn't checked systematically, but donors' levels deeper than 0.1 eV were 0.4 eV from measured ones on average, and anion vacancies' 0.6 eV; formation energies were 0.5 eV off for Schottky and Frenkel pairs, nearly all in halides, and a like calculation of neutral oxygen vacancies was 0.8 eV off."}}, "run_times": {"this_property": ["Our DFT code, r²SCAN single point (18 atoms, 24 k-points): 9 s on 4 vCPUs (AMD EPYC).", "Our DFT code, r²SCAN single point (18 atoms, 90 k-points): 9 s on 16 vCPUs (AMD EPYC).", "Our DFT code, r²SCAN single point with band energies, 3 runs (18 atoms, 24 k-points): from 9 s (bands at 15 k-points) to 17 s (bands at 58 k-points) on 16 vCPUs (AMD EPYC), summing to 36 s.", "Our DFT code, HSE06 single point with band energies (18 atoms, 30 k-points, bands at 3 k-points): 4.6 min on 32 vCPUs (AMD EPYC).", "Our DFT code, r²SCAN single point with band energies (18 atoms, 36 k-points, bands at 4 k-points): 23 s on 4 vCPUs (AMD EPYC).", "Our DFT code, r²SCAN DFPT Γ-point phonons, permittivity and Born charges with their ground state (18 atoms, 30 k-points, further k-points of its own for the field's response): 2.4 min on 16 vCPUs (AMD EPYC).", "pydefect, finite-size charge corrections, 42 runs: 1 to 3 s each on 4 vCPUs, summing to 91 s.", "Its runs, timed or not, include those on the perfect crystal, and any on an element, but not those behind its hull of competing phases."]}}